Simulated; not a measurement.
{"formula": "Ba6PdSb2", "space_group": "P-62m", "property": "magnetic ground state among collinear orders", "method": {"name": "r²SCAN+rVV10", "program": "dft", "known_error": "On metals with no moment on V to Ni or in an f shell in our tests, it told rightly whether a magnet has a net moment or is an antiferromagnet in 4 of 7, gave moments to 7 of 18 that have no magnetic order, and made weak magnets' moments several times too large. Its competing phases and elements may have used any of our builds. Put on one zero, their energies agreed within 0.13 meV per atom in nine of ten, but about one magnetic run in fifty ended in another state."}, "notes": ["The moments are spins alone, and a site's is that within a sphere whose radius is about 0.4 of its atom's shortest bond.", "A label such as Ba2 counts that element's sites, in the structure's order.", "The values with spin–orbit coupling rest on a further run, with no atom moved and the spins started along c. All the others leave it out.", "The polarisation is averaged over about 0.1 eV."], "caution": "Some of these results are doubtful; see the notes after them.", "structure": {"cell": {"a": 9.108, "c": 4.974}, "sites": [["Ba", "3f", 0.4249, 0, 0], ["Ba", "3g", 0.7546, 0, 0.5], ["Pd", "1a", 0, 0, 0], ["Sb", "2d", "1/3", "2/3", 0.5]], "relaxed_in": "r²SCAN+rVV10", "starting_structure": "a calculated one from the Alexandria database"}, "values": {"magnetic_order": "ferromagnetic", "kind_of_order_is_decided_in_this_method": false, "net_moment_μB_per_formula_unit": 0.28, "magnetisation_T": 0.009, "site_moments_μB": {"Ba2": 0.03}, "spin_polarisation_at_fermi_level_percent": 9, "with_spin_orbit": {"net_spin_moment_μB_per_formula_unit": 0.44}, "without_it_on_the_same_k_points": {"net_spin_moment_μB_per_formula_unit": 0.45}, "list_of_orders": [{"order": "parallel spins", "energy_meV_per_magnetic_atom": 0}, {"order": "no moments", "energy_meV_per_magnetic_atom": 4.1}]}, "ground_state": {"method": "r²SCAN+rVV10", "program": "dft", "energy_above_hull_meV_per_atom": 79}, "notes_on_the_results": {"notes": ["By their coarse meshes of k-points, the list's energies can be several meV off.", "The magnetic order is undecided, since the lowest states are too close to rank with confidence. The values are for one of them. DFT often gives a metal weak moments that the real one lacks, so this one's may not be real.", "No state is clearly lower than this one, of those found from seven collinear starts. The list's distances and energies, per magnetic atom, are from rougher runs with fewer k-points, on the structure relaxed from parallel spins. With the two compared states relaxed and with the full k-points, the best other state lies 2.7 meV per magnetic atom higher. One rougher run, whose opposed spins are slight within the atomic spheres, ended 0.6 meV per magnetic atom below parallel spins, and isn't counted among the other states. The atoms that count as magnetic here are half of the Ba.", "Its states at the Fermi level have no value with spin–orbit coupling, since the ground state and the further runs with it and without it don't all have the same net moment, which may or may not be the coupling's doing."]}}